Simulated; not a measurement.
{"formula": "Cu2OCl2", "space_group": "Fddd", "property": "lattice thermal conductivity", "of": {"temperature_K": 300}, "method": {"name": "the phonons' Boltzmann equation with three-phonon, four-phonon and isotope scattering but none by spins, and wave-like tunnelling between branches, on forces from r²SCAN", "program": "The DFT code, phono3py 4.13 and FourPhonon 1.3, with our own scripts for the force constants", "known_error": "In our test of r²SCAN near 300 K on 44 crystals that are bonded in three dimensions, it lay typically 13% above single crystals' measured values and 50% above polycrystals', and one in ten was off by a factor of 2. None of those was a metal or a magnet, or held hydrogen."}, "notes": ["The conductivity is a mean over directions, for the perfect lattice as it is at 0 K, whether or not that survives to this temperature.", "The force constants were fitted to the forces in 64 randomly displaced supercells, with Born charges found by perturbation theory with PBEsol+U, on the crystal as relaxed in that, with a U of 7 eV on Cu.", "The strongest bonds set the cubic forces' share, which says little of a loosely held atom.", "The carriers' medians are weighted by the heat that each mode carries, and that of the free path needn't be the product of the other two. These medians follow whichever modes still carry the heat, so more scattering can raise them.", "The carriers' speed along a direction is only its part that way, and the figures that name no direction are of the mean.", "Branches are counted from the lowest at each wavevector.", "The phonons' mesh has 980 wavevectors, and a listed mode's share of the heat is that of all its equivalent wavevectors together. The modes nearest Γ also stand for the longer waves that the mesh misses, so their shares, and those of the lowest frequencies, depend on the mesh. The four-phonon rates are sampled at random, so the lifetime and share of a mode that is scattered mostly that way can be far off.", "Tunnelling between branches is in the conductivity, and is left out of the shares of the heat and of the medians.", "The heat capacity and the diffusivity too are the vibrations' alone.", "Wavevectors q are in the reciprocal axes of the conventional cell.", "The remaining notes are on the crystal's structure and ground state.", "r²SCAN can choose the wrong magnetic order, or give one to a crystal that really has none."], "caution": "The crystal's structure or ground state is in some doubt; see the notes after the results.", "values": {"conductivity_W_per_m_K": 4.2, "conductivity_by_axis_W_per_m_K": {"a": 4.2, "b": 5.8, "c": 2.5}, "isotopically_pure_conductivity_W_per_m_K": 4.2, "conductivity_in_100_nm_grains_W_per_m_K": 3.2, "conductivity_by_axis_within_one_100_nm_grain_W_per_m_K": {"a": 3.2, "b": 4.4, "c": 1.9}, "frequency_below_which_heat_is_carried_in_100_nm_grains_cm-1": {"50%": 58, "90%": 198}, "percent_of_heat_by_the_lowest_three_branches_in_100_nm_grains": 62, "lattice_thermal_diffusivity_mm2_per_s": 2.0, "isochoric_heat_capacity_MJ_per_m3_K": 2.06, "heat_carriers": {"median_free_path_nm": 19, "median_speed_km_per_s": 2.3, "median_lifetime_ps": 7.2, "percent_of_heat_capacity_that_carries_half_the_heat": 2.1}, "heat_carriers_along_the_best_direction": {"median_speed_km_per_s": 2.0, "median_lifetime_ps": 6.8, "percent_of_heat_capacity_that_carries_half_the_heat": 1.5}, "heat_carriers_along_the_worst_direction": {"median_speed_km_per_s": 1.3, "median_lifetime_ps": 9.1, "percent_of_heat_capacity_that_carries_half_the_heat": 0.83}, "frequency_below_which_heat_is_carried_cm-1": {"50%": 47, "90%": 175}, "percent_of_heat_by_frequency_cm-1": {"0 to 25": 20, "25 to 50": 32, "50 to 75": 19, "75 to 100": 10, "100 to 125": 6, "125 to 150": 2, "150 to 175": 1, "175 to 200": 3, "200 to 225": 2, "225 to 250": 1, "over 250": 4}, "percent_of_heat_by_branch": {"1": 26, "2": 25, "3": 19, "4": 7, "5": 4, "6": 2, "7 to 30": 18}, "modes_that_carry_the_most_heat": [{"branch": 3, "at": "q = (0, 1/7, 0)", "equivalent_wavevectors": 2, "frequency_cm-1": 24, "speed_km_per_s": 4.7, "lifetime_ps": 54, "percent_of_heat": 2.0}, {"branch": 3, "at": "q = (1/7, 1/7, 1/5)", "equivalent_wavevectors": 8, "frequency_cm-1": 44, "speed_km_per_s": 4.0, "lifetime_ps": 13, "percent_of_heat": 1.5}, {"branch": 1, "at": "q = (0, 1/7, 1/5)", "equivalent_wavevectors": 4, "frequency_cm-1": 19, "speed_km_per_s": 2.9, "lifetime_ps": 43, "percent_of_heat": 1.4}, {"branch": 2, "at": "q = (1/7, 0, 0)", "equivalent_wavevectors": 2, "frequency_cm-1": 21, "speed_km_per_s": 3.2, "lifetime_ps": 58, "percent_of_heat": 1.4}, {"branch": 3, "at": "q = (1/7, 1/7, 0)", "equivalent_wavevectors": 4, "frequency_cm-1": 39, "speed_km_per_s": 4.4, "lifetime_ps": 19, "percent_of_heat": 1.4}, {"branch": 1, "at": "q = (1/7, 2/7, 1/5)", "equivalent_wavevectors": 8, "frequency_cm-1": 22, "speed_km_per_s": 3.2, "lifetime_ps": 23, "percent_of_heat": 1.3}, {"branch": 2, "at": "q = (1/7, 1/7, 1/5)", "equivalent_wavevectors": 8, "frequency_cm-1": 26, "speed_km_per_s": 2.5, "lifetime_ps": 28, "percent_of_heat": 1.2}, {"branch": 1, "at": "q = (1/7, 2/7, 0)", "equivalent_wavevectors": 4, "frequency_cm-1": 21, "speed_km_per_s": 4.2, "lifetime_ps": 23, "percent_of_heat": 1.2}], "heat_capacity_weighted_anharmonic_linewidth_percent_of_frequency": 2.0, "cubic_forces_at_classical_thermal_displacements_percent_of_harmonic": 20, "four_phonon_percent_of_heat_carrying_phonons_scattering": 17, "tunnelling_percent_of_conductivity": 5}, "structure": {"origin_choice": 2, "cell": {"a": 7.67, "b": 9.472, "c": 9.712}, "sites": [["Cu", "16c", 0, 0, 0], ["O", "8a", 0.125, 0.125, 0.125], ["Cl", "16g", 0.125, 0.125, 0.4223]], "relaxed_in": "r²SCAN", "starting_structure": "a measured one from the Crystallography Open Database"}, "ground_state": {"method": "r²SCAN", "program": "dft", "energy_above_hull_meV_per_atom": 5, "magnetic_order": "antiferromagnetic"}, "notes_on_the_results": {"notes": ["The forces are those of the antiferromagnetic state that was calculated, at 0 K. Its spins then have less symmetry than the crystal, so the fit averages the force constants over their domains, and misses the harmonic forces by 2.7%. Heat that the spins carry is left out, and so is their scattering of phonons. That scattering would lower the lattice's part, above all where the spins are disordered. In our test at 300 K, MnF₂, MnO and MnTe, and NiO and Fe₂O₃ with a U, came out at 0.7 to 1.4 times their measured conductivities, but Cr₂O₃ at 3.4 times.", "The conductivity would be 23% higher without four-phonon scattering, and 1% lower in the relaxation-time approximation.", "Our own correction for the longest sound waves, which phono3py's mesh samples poorly, gives 8% of the conductivity.", "The grains' walls are taken to scatter every phonon. The conductivity in grains includes 0.22 W/(m K) of tunnelling, which was calculated again with the walls' scattering added to the modes' widths. The values by axis within one grain include tunnelling.", "Tunnelling isn't calculated again for the mean values without four-phonon scattering and with one isotope of each element, but is held at 0.22 W/(m K).", "By the fitted force constants, the lowest optical mode at Γ is 55 cm⁻¹, with 81% of its kinetic energy on Cl and 15% on Cu; and the lowest mode of the waves that double the cell, at q = (1/2, 1/2, 1/2), is 33 cm⁻¹, with 64% of its kinetic energy on Cu, 26% on Cl and 10% on O. Under 40 cm⁻¹ the fit can be off by tens of cm⁻¹, and can hide a weak instability. A mode can be low because its atoms are heavy, so these shares needn't show which atom is held most loosely.", "A separate calculation of its harmonic spectrum, by frozen waves, found no imaginary mode at its own wavevectors.", "The remaining notes are on the crystal's structure and ground state.", "Without a U, the gap in r²SCAN of a compound with moments on an open d shell can be several times too narrow."]}, "run_times": {"this_property": ["Drawing of randomly displaced supercells: 1 s on 4 vCPUs (AMD EPYC).", "r²SCAN single point, 68 runs (spin-polarised): from 22 s (80 atoms, 4 k-points) to 1.9 min (100 atoms, 12 k-points) on 16 vCPUs, summing to 54 min.", "PBEsol+U single point, 5 runs (20 atoms, spin-polarised): from 11 s (3×3×3 k-mesh, light settings) to 31 s (108 k-points) on 4 vCPUs (AMD EPYC), summing to 87 s.", "PBEsol+U search for the lowest filling of the orbitals, 2 runs (20 atoms, 8 k-points, spin-polarised, light settings): 8 to 12 s each on 4 vCPUs (AMD EPYC).", "PBEsol+U relaxation (20 atoms, 32 k-points, spin-polarised, 6 steps): 13 s on 16 vCPUs (AMD EPYC).", "PBEsol+U single point with band energies, 2 runs (20 atoms, 108 k-points, spin-polarised): 15 s (bands at 4 k-points) and 28 s (bands at 45 k-points) on 16 vCPUs (AMD EPYC).", "PBEsol+U DFPT permittivity and Born charges with their ground state (20 atoms, 64 k-points, further k-points of its own for the field's response, spin-polarised): 45 s on 16 vCPUs (AMD EPYC).", "phono3py and FourPhonon, phonon Boltzmann transport with three-phonon scattering and randomly sampled four-phonon processes, after a fit of force constants to given forces (10 atoms, 980 three-phonon q-points): 3.6 min on 16 vCPUs (AMD EPYC).", "Together these used 16 vCPU-hours."]}}